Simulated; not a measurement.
{"title": "Selective deposition: a molecule's loss from a full layer of AcOH [acetic acid] on bare Co(0001), by H₂O [water]", "notation": "A star marks what is bound to the surface. Where an atom or a bond is called the face's, it may be the layer's.", "scope": "Only a few sorts of loss were searched, and “the by-product” is whatever leaves the layer. The co-reactant has to react within the layer. Any that splits elsewhere on the metal and diffuses in is left out. No other isomer of what leaves was searched.", "series": [{"series": "Selective deposition: a molecule's loss from a layer of AcOH [acetic acid] on each surface, by H₂O [water]", "what_changes": "the surface"}, {"series": "Selective deposition: a molecule's loss from a layer of each inhibitor on bare Co(0001), by H₂O [water]", "what_changes": "the inhibitor"}, {"series": "Selective deposition: a molecule's loss from a layer of AcOH [acetic acid] on bare Co(0001), by each co-reactant", "what_changes": "the co-reactant"}], "method": {"slab": "The slab was cut from the bulk crystal, with 4 atomic layers. The lowest 2 are held at the bulk's places. Its pattern was then repeated in a wider cell. It carries a layer of C₂H₃O₂ from AcOH, held by O–Co bonds (AcOH → C₂H₃O₂* + ½ H₂), with 10 in the cell, or 6.8 per nm². Learned potentials proposed that packing, and it's full by our own criterion. For each sort of loss up to three molecules were tried, from the half that the potential finds better held (or the nearest pairs, for a disulfide), and the easiest is given. A weaker one may go sooner, and the last ones later. For this record DFT relaxed all but the 56 held atoms of the slab's 182 (Co₁₁₂C₂₀H₃₀O₂₀), in a periodic cell of 13.03 by 13.03 Å at 120° (1.47 nm²) that is 27.5 Å high.", "dft": "Plane-wave PAW DFT in our DFT code, with a cutoff of 540 eV (around which the plane waves fade out), a 2×2 mesh of k-points shifted from Γ by 0.5 and 0.5 of a step, Gaussian smearing of 0.2 eV and a dipole correction. Each gas is one molecule in a box, at the same cutoff. Structures were converged on r²SCAN+rVV10's own forces, to 0.03 eV/Å unless a doubt says otherwise, by our optimiser, in which a learned potential only chooses the next point. Each energy is then a single point with a search for lower electronic states, magnetic ones included. That search keeps the slab's magnetic order.", "search_for_poses": "The bound state is the lowest unreacted one that the searches for reactions met, so only places near the reacting sites were tried.", "search_for_reactions": "The sorts of reaction were chosen by rule, from the molecule's groups and the face's sites. Each was searched with the potential PET-MAD (PET-MAD-S 1.6, learned from r²SCAN without spin), with D3(BJ) added, from many docked starts at a few sites of each kind, by climbing from half-made bonds and by driving them. DFT followed the likeliest paths of the likeliest sorts, going by their tops and by how firmly their products are held. A product is its own path's, where one was joined, and a lower one may lie at another site. No barrier was searched for between the gas, the bound state and a path's own start. A lower path, or another reaction altogether, may exist.", "warnings": "The optimiser's points go through the program's interface for dynamics, which can warn of a trajectory's energy whenever the search jumps to an unrelated structure. A real change of electronic state at a given structure shows against its single point, and is then listed as a doubt.", "states": "All of these are r²SCAN+rVV10's, unless a key names another method. An atom's number is its place in the cell, and a bonded neighbour is any atom within about 1.3 times the sum of the covalent radii, which at a saddle can be a mere contact. An imaginary wavenumber is from DFT's curvature along a direction that the optimiser's model gave, so its size is a lower limit. Atoms' moments are Hirshfeld's. Where a molecule has no bound empty level, its LUMO is a state of its box. The dipole is the whole cell's, and is positive where its positive end is on top. Positions are those of the molecule and the atoms that hold it, with the vacuum along +z."}, "known_errors": ["This method's transition states missed our check against measurements: r²SCAN+rVV10 put 18 of 19, mostly of small molecules on silicon and metals, lower against the gas than experiments do, and was off by 0.38 eV on average (76% of their mean size, or 3.7 decades in a rate at 250 °C), and rev-vdW-DF2 by 0.30 eV (59%). A second check judged r²SCAN+rVV10's mean errors by pass marks that we fixed beforehand. Its measurements are mostly of small molecules, and its desorptions mostly of weakly bound ones, near 200 K. The 55 free-energy barriers to desorption from metals were 22% off, mostly too high, which passes, but is no better than guessing one value for all (rev-vdW-DF2 was 30% off, mostly too low, and misses). Without Au and Ag r²SCAN+rVV10's error is 32%, which would miss. The 31 on bare oxides and graphite were 18% off, which passes (rev-vdW-DF2 was 29% off, and misses). The 20 prefactors of desorption were 1.5 decades off, mostly too high, which only just passes, but is no better than guessing one value for all. The 16 free-energy barriers to a first reaction on metals were 26% off, mostly too low, which misses (rev-vdW-DF2 was 26% off, mostly too low, and misses). The 14 free-energy barriers to a layer's decomposition on metals were 51% off, mostly too high, which misses, and is no better than guessing one value for all (rev-vdW-DF2 was 50% off, and misses). The worst was four times too high, in a perfect layer that left its fragments no free site, and 3 more layers gave no value. The 10 chances that a precursor reacts at a collision were 4.2 decades off, too high in 8, which misses, and is no better than guessing one value for all (rev-vdW-DF2 was 4.0 decades off, too high in 8, and misses). About half of those references are our estimates from the dose that saturates a face, whereas the calculation is for its best site. The 12 chances that H₂ or CH₄ reacts at a collision with a metal were 1.6 decades off, too high in 12, which passes (rev-vdW-DF2 was 1.0 decades off, too high in 10, and passes). The 43 full layers' densities were 27% off, which misses. On metals the outcome was right for 42 of 43 molecules that react on heating, and 18 of 27 that leave whole, which misses. Another 5 of its slowest cases hadn't ended. No rate was checked for a precursor of Mo, Ru or Hf, on a native oxide, or for any precursor on a layer.", "Four cases with cobalt's spin, three of them on its oxide, were repeated in VASP as r²SCAN+rVV10 single points. Of their 14 energies, 12 agree within 0.03 eV (by 1% of their mean size, on average). The other two are 0.4 and 1.1 eV higher in VASP (32% and 24%), which kept another spin in the first, and probably another electronic state in the second. Two repeats on the metal didn't finish.", "Outside the rates, energies are electronic ones, extrapolated to no smearing, with no zero-point, thermal or entropy terms and no spin–orbit coupling. They hold for this slab and coverage, and the slab's size wasn't varied for this case.", "The layer is one small, perfect patch, and its neighbours' rearranging adds noise to every energy. A molecule beside a gap, a step or an earlier loss may go much sooner. One that has made further bonds to the face or to its neighbours, which this layer leaves out, may go much later.", "These are calculated steps on ideal slabs, and no forecast of whether or where a film grows, even where the methods agree. A rule that we built on such steps called 22 of 50 published cases of selective deposition rightly (44%), where always saying “no selectivity” gets 25."], "binding": {"value": {"quantity": "adsorption energy, which is negative where it binds. With its sign turned it's the barrier to desorption, if none lies in the way of adsorption", "eV": {"r²SCAN+rVV10": -0.65, "optB88-vdW": -0.6, "rev-vdW-DF2": -0.54, "RPBE": 0.22}}, "held_by": "2 hydrogen bonds between its H and the face's O", "shortest_distances_Å": {"its H to the face's O": 1.74}, "states": {"the surface alone": {"bonded_neighbours_Å": {"O144": "C142 1.24, Co89 2.04", "O157": "C156 1.26, Co110 1.99"}, "bader_charges_e": {"O144": -1.22, "O157": -1.23}, "moments_muB": {"cell": 202.9, "O144": 0.03, "O157": 0.02}, "work_function_eV": 2.88, "cell's_moment_by_method_muB": {"r²SCAN+rVV10": 202.9, "rev-vdW-DF2": 187.2, "optB88-vdW": 186.3, "RPBE": 189.4}, "dipole_e_Å": 1.85}, "the free molecule": {"bonded_neighbours_Å": {"O183": "H184 0.96, H185 0.96", "H184": "O183 0.96", "H185": "O183 0.96"}, "bader_charges_e": {"O183": -1.13, "H184": 0.57, "H185": 0.57}, "homo_lumo_gap_eV": {"r²SCAN+rVV10": 7.22}}, "the bound molecule": {"bonded_neighbours_Å": {"O144": "C142 1.25, Co89 2.05", "O157": "C156 1.27, Co110 2.01", "O183": "H184 0.98, H185 0.98", "H184": "O183 0.98", "H185": "O183 0.98"}, "bader_charges_e": {"O144": -1.24, "O157": -1.24, "O183": -1.25, "H184": 0.6, "H185": 0.61, "sum over the atoms from the gas": -0.03}, "moments_muB": {"cell": 202.87, "O144": 0.02, "O157": 0.02, "O183": 0.0, "H184": 0.0, "H185": 0.0}, "work_function_eV": 3.17, "dipole_e_Å": 1.61}}, "vibrations": {"method": "r²SCAN+rVV10, harmonic, with imaginary wavenumbers written as negative", "moving_atoms": "H3O3", "zero_point_energy_less_the_reactants_eV": 0.12, "wavenumbers_per_cm": [3531, 3505, 2942, 1707, 1131, 1116, 1012, 970, 705, 633, 618, 528, 509, 289, 274, 201, 192, 158]}, "positions_Å": "Co89 12.10 2.64 12.02; Co110 9.34 -0.51 12.04; C142 12.86 3.72 14.51; O144 12.34 2.68 14.06; C156 8.20 -0.78 14.64; O157 9.25 -0.37 14.04; O183 10.70 1.32 15.74; H184 10.20 0.75 15.14; H185 11.33 1.76 15.14"}, "reactions": [{"sort": "the group's replacement by the co-reactant", "equation": "C₂H₃O₂* + H₂O → AcOH + OH*", "outcome": "DFT joined no sound path from the reactants to the product. Nor did it find a saddle near the proposed top.", "doubts": ["Some of these results are doubtful; see the notes after them."], "values": [{"quantity": "barrier, from the bound molecule to the constrained top", "eV": {"r²SCAN+rVV10": 0.63, "optB88-vdW": 0.55, "rev-vdW-DF2": 0.52, "RPBE": 0.46}, "agreement": "The slab's 3 methods with dispersion span 0.11 eV, or 17% of r²SCAN+rVV10's value."}, {"quantity": "energy of the constrained top, from the reactants apart", "eV": {"r²SCAN+rVV10": -0.02, "optB88-vdW": -0.04, "rev-vdW-DF2": -0.02, "RPBE": 0.68}, "agreement": "The slab's 3 methods with dispersion agree on the sign, and span 0.02 eV."}, {"quantity": "reaction energy with the by-product in the gas, from the reactants apart", "eV": {"r²SCAN+rVV10": 0.43, "optB88-vdW": 0.16, "rev-vdW-DF2": 0.03, "RPBE": -1.18}}], "states": [{"state": "the constrained top", "lengths_Å": {"H184–O171": 1.36, "O183–H184": 1.04, "O183–Co100": 2.01, "O171–Co100": 3.86, "O171–Co104": 3.68, "O172–Co99": 2.01}, "bonded_neighbours_Å": {"Co99": "O172 2.01, 9 Co at 2.43 to 2.52", "Co100": "O183 2.01, 9 Co at 2.37 to 2.56", "Co104": "9 Co at 2.31 to 2.49", "O171": "C170 1.26", "O172": "C170 1.26, Co99 2.01", "O183": "H185 0.99, H184 1.04, Co100 2.01, Co105 2.13", "H184": "O183 1.04"}, "bader_charges_e": {"Co99": 0.23, "Co100": 0.21, "Co104": 0.08, "O171": -1.26, "O172": -1.25, "O183": -1.28, "H184": 0.67}, "moments_muB": {"cell": 202.95, "Co99": 1.84, "Co100": 1.85, "Co104": 1.86, "O171": 0.0, "O172": 0.02, "O183": 0.06, "H184": 0.0}, "work_function_eV": 3.11, "dipole_e_Å": 1.66}, {"state": "the surface after the step", "is": "a minimum", "lengths_Å": {"O183–Co107": 1.98}, "bonded_neighbours_Å": {"Co106": "O183 2.02, 9 Co at 2.38 to 2.57", "Co107": "O183 1.98, 9 Co at 2.35 to 2.55", "Co110": "O183 1.97, 9 Co at 2.35 to 2.57", "O183": "H185 0.97, Co110 1.97, Co107 1.98, Co106 2.02"}, "bader_charges_e": {"Co106": 0.29, "Co107": 0.28, "Co110": 0.26, "O183": -1.22}, "moments_muB": {"cell": 202.8, "Co106": 1.95, "Co107": 1.91, "Co110": 1.92, "O183": 0.12}, "work_function_eV": 3.11, "cell's_moment_by_method_muB": {"r²SCAN+rVV10": 202.8, "rev-vdW-DF2": 187.1, "optB88-vdW": 186.3, "RPBE": 189.3}, "dipole_e_Å": 1.66, "other_bonds_since_the_reactants": "Co106–O183 and Co110–O183 formed, and Co92–O129, Co95–O179, Co104–O171 and Co108–O116 parted"}], "positions_Å": {"the constrained top": "Co99 3.75 4.31 12.12; Co100 4.23 6.69 11.95; Co104 6.07 5.04 11.87; Co105 6.50 7.48 12.13; Co106 0.45 10.00 12.07; Co110 2.80 10.79 12.03; C155 1.66 10.73 16.11; C156 1.62 10.68 14.60; O157 2.68 10.96 13.99; O158 0.53 10.37 14.04; H159 2.64 10.43 16.47; H160 0.88 10.10 16.54; H161 1.49 11.76 16.42; C170 4.03 4.50 15.23; O171 5.07 5.18 15.40; O172 3.49 4.22 14.12; O183 5.20 6.86 13.71; H184 5.21 6.07 14.38; H185 4.94 7.71 14.14", "the surface after the step": "Co99 3.74 4.29 12.02; Co100 4.26 6.70 12.08; Co104 6.07 5.11 11.89; Co106 0.43 9.92 12.03; Co107 7.45 1.12 11.96; Co110 2.86 10.74 11.97; C170 4.20 5.31 14.59; O171 4.61 6.36 14.02; O172 3.67 4.33 14.00; O183 1.47 11.07 13.32; H185 1.80 11.52 14.11"}, "notes_on_the_results": {"doubts": ["Its top is no saddle, but a structure on the way that stands in for one, so it's rough.", "By the surface after the step, Co104–O171 parted too. The energies include that."]}}], "rates": {"about": "Rates are by transition-state theory, from each named method's energies on r²SCAN+rVV10's structures, with a value for each temperature. The spread is the range of the methods' logarithms. rev-vdW-DF2 and optB88-vdW are close kin, so their agreement shows little. Gases are ideal, with their translation, rigid rotation, symmetry number and spin. Calculated vibrations are r²SCAN+rVV10's harmonic ones, of the whole molecule and of the surface's light atoms that it engages. A small imaginary one counts as real, and any under 50 cm⁻¹ is raised to that. Estimated vibrations come from a rule of ours, which turns a gas's rigid motions into soft vibrations and is fitted to calculated ones, so their prefactors are only typical ones. On 919 calculated states, most of them outside that fit, it misses the free energy's thermal part by 12% on average (about 13-fold in a rate at 280 °C), and by far more with bulky ligands, so it's shifted to match a like calculated state where there is one. Every site is taken to cover 0.2 nm², to match the calculated one, to ignore its neighbours and to trap each molecule that strikes it while it's empty. Desorption follows from that by detailed balance. “At once” marks a constant over kT/h, about 10¹³ s⁻¹, where this theory fails and no spread is given. A reaction's rate is how fast an unreacted site is converted for good, if that were its only reaction. A layer's group that leaves as a molecule counts as lost only once it's in the gas. The rate includes the wait for a molecule, so it can't exceed the collisions, and methods that all reach that limit may still differ on the barrier. Tunnelling, other conformers and a weakly bound molecule's free gliding are left out, so the spread isn't the whole error. These are single steps on an ideal face, and not rates of growth. An estimate of a top's vibrations is raised by 0.13 eV at 500 K, which is the median excess of the calculated ones in like losses.", "celsius": [150, 250, 350, 450], "gas_pressure_Pa": 10, "log10_collisions_with_a_site_per_second": [4.8, 4.7, 4.7, 4.7], "the_whole_molecule": {"vibrations": "calculated", "entropy_of_adsorption_J_per_mol_K_at_250_C_and_1_bar": -152, "desorption": {"log10_prefactor_per_second_at_250_C": 16.5, "arrhenius_activation_energy_eV_at_250_C": {"r²SCAN+rVV10": 0.54, "rev-vdW-DF2": 0.43, "optB88-vdW": 0.48}, "log10_rate_constant_per_second": {"r²SCAN+rVV10": [10.1, 11.3, 12.1, 12.7], "rev-vdW-DF2": [11.3, 12.3, 13.0, "at once"], "optB88-vdW": [10.7, 11.8, 12.6, 13.1], "spread": [1.2, 1.0, 0.9, null]}}, "log10_share_of_sites_taken_if_it_did_not_react": {"r²SCAN+rVV10": [-5.3, -6.6, -7.4, -8.0], "rev-vdW-DF2": [-6.5, -7.6, -8.3, -8.8], "optB88-vdW": [-5.9, -7.1, -7.9, -8.4], "spread": [1.2, 1.0, 0.9, 0.8]}}, "reactions": [{"equation": "C₂H₃O₂* + H₂O → AcOH + OH*", "note": "A constrained structure stands in for its transition state, so its rate is rough.", "vibrations": "calculated and estimated", "over_its_transition_state_from_the_bound_molecule": {"log10_prefactor_per_second_at_250_C": 13.9, "arrhenius_activation_energy_eV_at_250_C": {"r²SCAN+rVV10": 0.67, "rev-vdW-DF2": 0.57, "optB88-vdW": 0.6}, "log10_rate_constant_per_second": {"r²SCAN+rVV10": [5.9, 7.4, 8.5, 9.3], "rev-vdW-DF2": [7.2, 8.4, 9.3, 10.0], "optB88-vdW": [6.8, 8.1, 9.1, 9.8], "spread": [1.3, 1.0, 0.8, 0.7]}}, "log10_chance_that_a_colliding_molecule_reacts_before_it_leaves": {"r²SCAN+rVV10": [-4.2, -3.9, -3.6, -3.4], "rev-vdW-DF2": [-4.2, -3.9, -3.7, -3.4], "optB88-vdW": [-3.9, -3.7, -3.5, -3.3], "spread": [0.3, 0.2, 0.2, 0.1]}, "log10_rate_per_site_per_second": {"r²SCAN+rVV10": [0.6, 0.8, 1.0, 1.2], "rev-vdW-DF2": [0.6, 0.8, 1.0, 1.2], "optB88-vdW": [0.9, 1.0, 1.2, 1.4], "spread": [0.3, 0.2, 0.2, 0.2]}}]}, "run_times": ["r²SCAN+rVV10 relaxation in our DFT code, with the learned potential PET-MAD choosing the steps, 9 runs (177 to 185 atoms): 748 to 4,489 s each on 32 vCPUs (AMD EPYC, Intel Xeon).", "r²SCAN+rVV10 single point in our DFT code, with a search for lower electronic states, 9 runs (177 to 185 atoms): 570 to 1,574 s each on 32 vCPUs (AMD EPYC, Intel Xeon).", "r²SCAN+rVV10 relaxation of a molecule in our DFT code, with the learned potential PET-MAD choosing the steps, 2 runs (3 to 8 atoms): 14 to 23 s each on 8 vCPUs (AMD EPYC).", "r²SCAN+rVV10 single point of a molecule in our DFT code, with a search for lower electronic states, 2 runs (3 to 8 atoms): 15 to 21 s each on 8 vCPUs (AMD EPYC).", "search for the step's paths with the learned potential PET-MAD and D3(BJ) (185 atoms): 5,167 s on 32 vCPUs (Intel Xeon).", "r²SCAN+rVV10 search for saddles and their ends in our DFT code, with the learned potential PET-MAD choosing the steps (185 atoms): 54,054 s on 32 vCPUs (Intel Xeon).", "search for the lowest product with the learned potential PET-MAD and D3(BJ) (185 atoms): 964 s on 32 vCPUs (AMD EPYC).", "r²SCAN+rVV10 search near a path's top in our DFT code, with the learned potential PET-MAD choosing the steps (185 atoms): 1,797 s on 32 vCPUs (AMD EPYC).", "rev-vdW-DF2 single point in our DFT code, with a search for lower electronic states, 4 runs (177 to 185 atoms): 232 to 469 s each on 32 vCPUs (AMD EPYC, Intel Xeon).", "optB88-vdW single point in our DFT code, with a search for lower electronic states, 4 runs (177 to 185 atoms): 243 to 470 s each on 32 vCPUs (AMD EPYC, Intel Xeon).", "RPBE single point in our DFT code, with a search for lower electronic states, 4 runs (177 to 185 atoms): 237 to 625 s each on 32 vCPUs (AMD EPYC, Intel Xeon).", "anneals by molecular dynamics, and relaxations with a learned potential, and not DFT (177 atoms): 23 s on one shared H100.", "rev-vdW-DF2 single point of a molecule in our DFT code, with a search for lower electronic states, 2 runs (3 to 8 atoms): 9 to 16 s each on 8 vCPUs (AMD EPYC).", "optB88-vdW single point of a molecule in our DFT code, with a search for lower electronic states, 2 runs (3 to 8 atoms): 16 to 17 s each on 8 vCPUs (AMD EPYC).", "RPBE single point of a molecule in our DFT code, with a search for lower electronic states, 2 runs (3 to 8 atoms): 6 to 10 s each on 8 vCPUs (AMD EPYC).", "r²SCAN+rVV10 force constants by finite differences in our DFT code, 4 runs (177 to 185 atoms): 2,070 to 4,943 s each on 32 vCPUs (AMD EPYC, Intel Xeon).", "r²SCAN+rVV10 force constants by finite differences in our DFT code, 2 runs (3 to 8 atoms): 57 to 140 s each on 8 vCPUs (AMD EPYC)."]}